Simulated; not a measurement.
{"formula": "SrHgGeSe4", "space_group": "Ama2", "property": "Raman spectrum", "method": {"name": "harmonic modes at Γ, from force constants by displacements in r²SCAN+rVV10, and Born charges and Raman tensors by perturbation theory in r²SCAN, with Placzek's formula for a powder's areas at 532 nm and 300 K, off resonance", "program": "The DFT code, with our own scripts for the modes, their symmetries and their areas", "known_error": "In our tests on 40 insulators, half of 110 measured Raman lines were met within 1.4%, and nine in ten within 7%; the line of largest area was the one that is measured strongest in 8 of 10 crystals (whose spectra we took from memory), and no efficiency was set against a measured one."}, "notes": ["Strongest means of largest area. Widths aren't calculated, and a narrow line may stand taller.", "Only a few kinds of bond are examined in naming a mode's motion, so it may also stretch others.", "Stability away from Γ wasn't calculated.", "The values leave out spin–orbit coupling.", "The remaining notes are on the crystal's structure and ground state.", "The gap in r²SCAN+rVV10 is typically 20 to 30% too narrow, by our tests."], "caution": "Some of these results are doubtful; see the notes after them.", "values": {"lines_allowed_by_symmetry": 39, "strongest_line_cm-1": 195, "strongest_line_percent_of_area": 27, "strongest_line_efficiency_1e-9_per_cm_per_sr": 4300, "total_efficiency_1e-9_per_cm_per_sr": 16000, "lines": [{"frequency_cm-1": 21, "symmetry": "B1", "area_percent_of_strongest": null, "kinetic_energy_and_motion": "Hg 63%, Se 23%"}, {"frequency_cm-1": 26, "symmetry": "A2", "area_percent_of_strongest": null, "kinetic_energy_and_motion": "Hg 91%"}, {"frequency_cm-1": 27, "symmetry": "A1", "area_percent_of_strongest": null, "kinetic_energy_and_motion": "Hg 78%, Se 19%"}, {"frequency_cm-1": 37, "symmetry": "B2", "area_percent_of_strongest": null, "kinetic_energy_and_motion": "Hg 69%, Se 17%"}, {"frequency_cm-1": 43, "symmetry": "B2", "area_percent_of_strongest": null, "kinetic_energy_and_motion": "Se 48%, Hg 36%"}, {"frequency_cm-1": 51, "symmetry": "A2", "area_percent_of_strongest": "<1", "kinetic_energy_and_motion": "Sr 62%, Se 37%"}, {"frequency_cm-1": 57, "symmetry": "B1", "area_percent_of_strongest": 4, "kinetic_energy_and_motion": "Sr 58%, Se 41%"}, {"frequency_cm-1": 57, "symmetry": "A1", "area_percent_of_strongest": 4, "kinetic_energy_and_motion": "Se 61%, Ge 20%, Hg 19%"}, {"frequency_cm-1": 73, "symmetry": "A2", "area_percent_of_strongest": "<1", "kinetic_energy_and_motion": "Se 58%, Ge 36%"}, {"frequency_cm-1": 80, "symmetry": "A1", "area_percent_of_strongest": 1, "kinetic_energy_and_motion": "Sr 71%"}, {"frequency_cm-1": 86, "symmetry": "B2", "area_percent_of_strongest": 1, "kinetic_energy_and_motion": "Sr 45%, Se 38%"}, {"frequency_cm-1": 93, "symmetry": "B1", "area_percent_of_strongest": "<1", "kinetic_energy_and_motion": "Se 45%, Sr 40%"}, {"frequency_cm-1": 98, "symmetry": "B1", "area_percent_of_strongest": 4, "kinetic_energy_and_motion": "Se 97%"}, {"frequency_cm-1": 103, "symmetry": "A1", "area_percent_of_strongest": 23, "kinetic_energy_and_motion": "Se 62%, Hg 27%"}, {"frequency_cm-1": 104, "symmetry": "A2", "area_percent_of_strongest": "<1", "kinetic_energy_and_motion": "Se 98%"}, {"frequency_cm-1": 104, "symmetry": "B2", "area_percent_of_strongest": 14, "kinetic_energy_and_motion": "Se 44%, Sr 23%, Hg 17%"}, {"frequency_cm-1": 115, "symmetry": "B1", "area_percent_of_strongest": 37, "kinetic_energy_and_motion": "Se 86%"}, {"frequency_cm-1": 115, "symmetry": "A2", "area_percent_of_strongest": "<1", "kinetic_energy_and_motion": "Se 82%"}, {"frequency_cm-1": 124, "symmetry": "A2", "area_percent_of_strongest": "<1", "kinetic_energy_and_motion": "Se 79%, Sr 19%"}, {"frequency_cm-1": 127, "symmetry": "A1", "area_percent_of_strongest": 9, "kinetic_energy_and_motion": "Se 76%"}, {"frequency_cm-1": 127, "symmetry": "B2", "area_percent_of_strongest": 1, "kinetic_energy_and_motion": "Se 76%"}, {"frequency_cm-1": 128, "symmetry": "B1", "area_percent_of_strongest": "<1", "kinetic_energy_and_motion": "Se 65%, Sr 35%"}, {"frequency_cm-1": 132, "symmetry": "B2", "area_percent_of_strongest": 3, "kinetic_energy_and_motion": "Se 54%, Sr 40%"}, {"frequency_cm-1": 134, "symmetry": "A2", "area_percent_of_strongest": "<1", "kinetic_energy_and_motion": "Se 95%"}, {"frequency_cm-1": 136, "symmetry": "B2", "area_percent_of_strongest": 2, "kinetic_energy_and_motion": "Se 55%, Sr 31%"}, {"frequency_cm-1": 138, "symmetry": "A1", "area_percent_of_strongest": 7, "kinetic_energy_and_motion": "Se 74%"}, {"frequency_cm-1": 145, "symmetry": "A1", "area_percent_of_strongest": 27, "kinetic_energy_and_motion": "Se 88%"}, {"frequency_cm-1": 148, "symmetry": "B2", "area_percent_of_strongest": 7, "kinetic_energy_and_motion": "Se 67%, Sr 20%"}, {"frequency_cm-1": 160, "symmetry": "B1", "area_percent_of_strongest": 3, "kinetic_energy_and_motion": "Se 54%, Sr 43%"}, {"frequency_cm-1": 195, "symmetry": "A1", "area_percent_of_strongest": 100, "kinetic_energy_and_motion": "Se 84%"}, {"frequency_cm-1": 198, "symmetry": "B2", "area_percent_of_strongest": 39, "kinetic_energy_and_motion": "Se 78%"}, {"frequency_cm-1": 208, "symmetry": "B2", "area_percent_of_strongest": 16, "kinetic_energy_and_motion": "Se 96%"}, {"frequency_cm-1": 209, "symmetry": "A1", "area_percent_of_strongest": 39, "kinetic_energy_and_motion": "Se 94%"}, {"frequency_cm-1": 256, "symmetry": "A1", "area_percent_of_strongest": 5, "kinetic_energy_and_motion": "Ge 56%, Se 43%; stretches Ge–Se"}, {"frequency_cm-1": 257, "symmetry": "B2", "area_percent_of_strongest": 2, "kinetic_energy_and_motion": "Ge 56%, Se 43%; stretches Ge–Se"}, {"frequency_cm-1": 270, "symmetry": "B1", "area_percent_of_strongest": 3, "kinetic_energy_and_motion": "Ge 57%, Se 43%; stretches Ge–Se"}, {"frequency_cm-1": 279, "symmetry": "A2", "area_percent_of_strongest": "<1", "kinetic_energy_and_motion": "Ge 57%, Se 42%; stretches Ge–Se"}, {"frequency_cm-1": 297, "symmetry": "A1", "area_percent_of_strongest": 12, "kinetic_energy_and_motion": "Ge 60%, Se 39%; stretches Ge–Se"}, {"frequency_cm-1": 297, "symmetry": "B2", "area_percent_of_strongest": 7, "kinetic_energy_and_motion": "Ge 62%, Se 38%; stretches Ge–Se"}], "optical_modes_by_where_symmetry_allows_them": {"Raman": "8A2", "Raman and infrared": "11A1 + 8B1 + 12B2"}, "mean_electronic_permittivity": 6.77}, "structure": {"cell": {"a": 10.827, "b": 10.739, "c": 6.687}, "sites": [["Sr", "4a", 0, 0, 0], ["Hg", "4b", 0.25, 0.1675, 0.4406], ["Ge", "4b", 0.25, 0.2821, 0.9834], ["Se", "4b", 0.25, 0.0896, 0.8022], ["Se", "4b", 0.25, 0.4357, 0.7379], ["Se", "8c", 0.0755, 0.2709, 0.1973]], "relaxed_in": "r²SCAN+rVV10", "starting_structure": "a measured one from the Crystallography Open Database"}, "ground_state": {"method": "r²SCAN+rVV10", "program": "dft", "energy_above_hull_meV_per_atom": 0, "magnetic_order": "none"}, "notes_on_the_results": {"notes": ["Its lines under 50 cm⁻¹ aren't counted among the strongest, in the shares or in the efficiencies. They lie close to the laser's own line, and their areas go nearly as the inverse square of an unsure frequency. As calculated, and in percent of the strongest line above 50 cm⁻¹, those areas are 25 at 21, 7 at 26, 6 at 27, 4 at 37 and under 1 at 43 cm⁻¹.", "In the vibration at 195 cm⁻¹, with the largest move of an atom taken as 0.1 Å, the first-order changes of length include +0.02 to +0.04 Å for Ge–Se (2.33 to 2.40 Å long, and changing most at 2.37), −0.03 to +0.12 Å for Hg–Se (2.56 to 2.83 Å long, and changing most at 2.56) and −0.05 to −0.01 Å for Sr–Se (3.16 to 3.30 Å long, and changing most at 3.16).", "For the three strongest lines above 50 cm⁻¹, the sites with at least 15% of the kinetic energy are: Se1 (60%) and Se2 (15%) in the A1 line at 195 cm⁻¹; Se1 (66%) in the B2 line at 198 cm⁻¹; Se3 (43%), Se1 (34%) and Se2 (16%) in the A1 line at 209 cm⁻¹. An element's sites are numbered in the structure's order.", "With a least direct gap of only 1.44 eV in r²SCAN+rVV10, the Raman strengths are rough, and in our test a gap of 1.2 eV gave ZnO the wrong strongest line. They grow fast as a gap narrows, so any error in the gap shows in them, and a laser of 2.33 eV that is near the real gap, or above it, gives other strengths, by resonance.", "Polar modes are given at their transverse frequencies, with only the Raman area that is scattered within about 15 cm⁻¹ of those. Their longitudinal and oblique waves scatter at other frequencies, up to 306 cm⁻¹, and are left out of the lines, the total and the shares."]}, "run_times": {"this_property": ["r²SCAN+rVV10 finite-difference Γ-point phonons with their ground state (14 atoms, 75 k-points): 5.5 min on 16 vCPUs (Intel Xeon).", "r²SCAN DFPT permittivity and Born charges with their ground state (14 atoms, 75 k-points, further k-points of its own for the field's response): 64 s on 16 vCPUs (AMD EPYC).", "r²SCAN DFPT Raman tensors and χ⁽²⁾ with their ground state (14 atoms, 48 k-points, 144-point k-mesh for the density and further k-points of its own for the field's response): 20 min on 16 vCPUs (Intel Xeon).", "Together these used 7.0 vCPU-hours."]}}